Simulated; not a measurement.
{"formula": "V5Ru4Rh", "space_group": "P4/mmm", "property": "Mössbauer parameters", "of": {"nucleus": "99Ru"}, "method": {"name": "r²SCAN", "program": "dft", "known_error": "In our tests its isomer shifts missed 11 measured ones by 0.06 mm/s on average, of a range of 1.9."}, "notes": ["The parameters are for atoms at rest. Velocities are for the γ ray of 89.4 keV. The coupling is eQVzz, for the excited level's tabulated quadrupole moment Q of +231 mb (Stone, IAEA, INDC(NDS)-0833, 2021). A site's number counts its element's sites in the structure's order.", "The hyperfine field rests on the calculated magnetic order, leaves out its orbital and dipolar parts, which can be as large, and isn't given as a value. In our tests on two oxides, with parallel spins, it was 0.9 and 2.9 times the measured one.", "The isomer shift is against Ru metal, from the density at the nucleus by a straight line that is fitted to the measured shifts of 11 sites. Four of those are complex ions, which we calculated in salts of our own choice. We haven't compared this nucleus's calculated couplings with measured ones.", "The gradients are those of the magnetic state, whose order, uneven filling of the orbitals or slight distortion can give a site a gradient or an asymmetry that the structure's symmetry forbids.", "The remaining notes are on the crystal's structure and ground state.", "r²SCAN can give a metal moments that are too large, or that the real one lacks, and can choose the wrong order."], "values": {"sites": {"Ru1": {"isomer_shift_mm_per_s": 0.07, "quadrupole_coupling_mm_per_s": -0.04, "Vzz_1e21_V_per_m2": -0.51, "asymmetry": 0, "Vzz_axis": "along c", "contact_hyperfine_field_T": null}, "Ru2": {"isomer_shift_mm_per_s": 0.07, "quadrupole_coupling_mm_per_s": 0.05, "Vzz_1e21_V_per_m2": 0.66, "asymmetry": 0, "Vzz_axis": "along c", "contact_hyperfine_field_T": null}}, "mean_isomer_shift_mm_per_s": 0.07}, "structure": {"cell": {"a": 3.006, "c": 14.991}, "sites": [["V", "1a", 0, 0, 0], ["V", "2g", 0, 0, 0.1986], ["V", "2g", 0, 0, 0.3971], ["Ru", "2h", 0.5, 0.5, 0.1001], ["Ru", "2h", 0.5, 0.5, 0.2987], ["Rh", "1d", 0.5, 0.5, 0.5]], "relaxed_in": "r²SCAN", "starting_structure": "a calculated one from the Alexandria database"}, "ground_state": {"method": "r²SCAN", "program": "dft", "energy_above_hull_meV_per_atom": 45, "magnetic_order": "ferromagnetic"}, "notes_on_the_results": {"notes": ["At Ru1 the calculation gives a contact hyperfine field of −5.0 T, counted as positive along the crystal's net spin moment.", "At Ru2 the calculation gives a contact hyperfine field of −5.6 T, counted as positive along the crystal's net spin moment.", "By Löwdin's projections, Ru1's d orbitals hold 7.36 electrons, and dxy + dx²−y² − (dxz + dyz)/2 − dz² is −0.01, with z along the axis of Vzz; Ru2's d orbitals hold 7.36 electrons, and dxy + dx²−y² − (dxz + dyz)/2 − dz² is +0.01, with z along the axis of Vzz. These counts move charge from anions to cations, so they compare only between sites with like neighbours, and to about 0.03 electron. A positive imbalance makes Vzz more positive, but uneven p orbitals, which aren't counted, often outweigh it."]}, "run_times": {"this_property": ["r²SCAN single point with electric field gradients, 2 runs (10 atoms, spin-polarised): 48 s (1,350 k-points) and 71 s (2,888 k-points) on 16 vCPUs.", "r²SCAN single point (10 atoms, 676 k-points, spin-polarised): 38 s on 16 vCPUs (Intel Xeon).", "Together these used 42 vCPU-minutes."]}}